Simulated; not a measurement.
{"formula": "CuGaSe2", "space_group": "I-42d", "property": "the elastic constants, and the bulk, shear and Young's moduli", "method": {"name": "small strains, starting from the crystal as relaxed in vdW-DF2", "program": "VASP 6.6.1", "run_in": "vdW-DF2", "as_run": ["VASP strained the relaxed crystal, in vdW-DF2."], "in_general": "The cell is strained slightly along each independent direction, its atoms are relaxed, and the elastic constants are read from the stresses, in the ground state's own method and magnetic order. The moduli are Hill's means for a dense polycrystal at 0 K. They say how a perfect crystal gives at first, and nothing of when it yields or breaks. Our DFT code, VASP or ABINIT gives the forces and stresses, and our own scripts fit the constants to them. Outside our DFT code they also relax the atoms, and they correct VASP's stress for its cutoff."}, "notes": ["VASP strained the relaxed crystal, in vdW-DF2."], "values": {"bulk_modulus_in_GPa": 46, "shear_modulus_in_GPa": 23, "Young's_modulus_in_GPa": 60}, "structure": {"cell": {"a": 5.869, "c": 11.643}, "sites": [["Cu", "4a", 0, 0, 0], ["Ga", "4b", 0, 0, 0.5], ["Se", "8d", 0.2456, 0.25, 0.125]], "relaxed_in": "vdW-DF2", "starting_structure": "a measured one from the Crystallography Open Database"}, "notes_on_the_results": {"notes": ["Elastic constants in GPa (atoms relaxed under strains of about 2%, x along a and y in the plane of a and b): C₁₁ = 65.8, C₁₂ = 36.4, C₁₃ = 36.4, C₃₃ = 64.9, C₄₄ = 31.7, C₆₆ = 31.8.", "A polycrystal, by Hill's mean: bulk modulus 46.1 GPa, shear modulus 23.2 GPa, Young's modulus 59.6 GPa, Poisson's ratio 0.28."]}, "run_times": {"this_calculation": ["The learned potential PET-OMat, finite-difference Hessian to precondition DFT's relaxation, 4 runs (8 atoms): 7 to 11 s each on 4 vCPUs, summing to 34 s.", "VASP, vdW-DF2 relaxation in a fixed cell for the elastic constants, 4 runs (8 atoms, 12×12×12 k-mesh, 3 steps): 11 to 37 min each on 16 vCPUs (AMD EPYC), summing to 86 min.", "Together these used 23 vCPU-hours."]}}